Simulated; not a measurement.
{"formula": "Sr2Pd3ZnGa4", "space_group": "P-4m2", "property": "Bader charges", "method": {"name": "r²SCAN, with Bader's analysis of the density", "program": "our DFT code", "known_error": "In our tests on over 100 crystals, our DFT code's and VASP's mean charges of an element differed by 0.01 e in the median, and by about 0.3 e at most, in perchlorates, where our DFT code's match a calculation with all the electrons."}, "notes": ["Sites are numbered by element in the order of the structure's list, and are given only where an element's atoms differ by 0.05 e or more.", "A Bader charge is not an oxidation state: in a salt it's usually smaller, and in an alloy it also counts how the atoms share the space.", "Our own script averages the atoms' charges, and gives any maximum of the density on a bond between two like atoms of a non-metal or metalloid to those atoms.", "Electrons between the atoms, as in an electride, count as an atom's unless the density has a maximum there."], "structure": {"cell": {"a": 4.41, "c": 10.302}, "sites": [["Sr", "2g", 0, 0.5, 0.2478], ["Pd", "1a", 0, 0, 0], ["Pd", "2g", 0, 0.5, 0.6268], ["Zn", "1b", 0.5, 0.5, 0], ["Ga", "1c", 0.5, 0.5, 0.5], ["Ga", "1d", 0, 0, 0.5], ["Ga", "2g", 0, 0.5, 0.8746]], "relaxed_in": "r²SCAN", "starting_structure": "a calculated one from the Alexandria database"}, "values": {"mean_charges_e": {"Sr": 1.41, "Pd": -0.97, "Zn": -0.16, "Ga": 0.07}, "charges_of_unlike_sites_e": {"Pd1": -0.83, "Pd2": -1.04, "Ga1": 0.21, "Ga2": 0.21, "Ga3": -0.08}, "mean_basin_volumes_Å3": {"Sr": 18.6, "Pd": 24.0, "Zn": 18.0, "Ga": 18.3}}, "ground_state": {"method": "r²SCAN", "program": "our DFT code", "energy_above_hull_meV_per_atom": 30, "magnetic_order": "none"}, "run_times": {"this_property": ["Our DFT code, r²SCAN single point with Bader charges (10 atoms, 432 k-points): 33 s on 4 vCPUs (AMD EPYC)."]}}